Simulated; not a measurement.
{"formula": "Zr3PtP", "space_group": "Cmcm", "property": "orbital make-up of the electronic states", "method": {"name": "r²SCAN, with Löwdin's projections of the states", "program": "our DFT code", "known_error": "In our tests on 61 crystals, our DFT code and VASP agreed within 0.05 eV on a centre and 1 point on a share nine times in ten, but another choice of orbitals often changes a share by 10 to 60% of itself, and typically moves a centre by 0.1 eV, or by 0.3 for an early metal's d and 0.7 for a metal's p."}, "notes": ["Our DFT code projects the states on free atoms' orbitals, made orthogonal by Löwdin's method, and our own script averages over energy, so counts and shares are approximate.", "A shell's centre is the mean energy of the middle 80% of its filled states, over all its element's atoms, and its marks are the means around their 10% and 90% points. Its count includes its share of the bonds, so a formally empty shell has one too.", "Energies are from the Fermi level, and states are counted down to −12 eV, or −17 for Zr 4d and P 3p. A shell may have gaps between its marks, so its centre is a mean and needn't be a level. Weight in a distant band can pull a mark far out, and the centre too.", "Densities of states are of both spins, and are converged to about 5%, except beside narrow peaks and in dips. Those at the Fermi level are averaged over about 0.1 eV, so beside a steep edge they take in its tail.", "The rest of the states lies in shells that aren't named, such as most elements' outer s, or in no orbital, as between the atoms. Most metals' empty p shells aren't projected on, so their neighbours' counts and shares take in part of that weight.", "These states are calculated without spin–orbit coupling, which would split Pt 5d."], "structure": {"cell": {"a": 3.605, "b": 11.742, "c": 9.564}, "sites": [["Zr", "4c", 0, 0.0719, 0.25], ["Zr", "8f", 0, 0.3547, 0.0702], ["Pt", "4c", 0, 0.7482, 0.25], ["P", "4a", 0, 0, 0]], "relaxed_in": "r²SCAN", "starting_structure": "a calculated one from the Open Quantum Materials Database"}, "values": {"filled_shells": {"Zr 4d": {"electrons_per_atom": 3.0, "centre_eV": -2.38, "lower_mark_eV": -5.5, "upper_mark_eV": -0.5}, "Pt 5d": {"electrons_per_atom": 8.8, "centre_eV": -4.04, "lower_mark_eV": -4.8, "upper_mark_eV": -2.9}, "P 3p": {"electrons_per_atom": 3.7, "centre_eV": -3.96, "lower_mark_eV": -5.4, "upper_mark_eV": -2.4}}, "states_at_the_fermi_level_per_eV_per_atom": 0.46, "mean_states_per_eV_per_atom_in_ranges_from_the_fermi_level": {"−1.5 to 0 eV": 0.77, "−0.3 to 0 eV": 0.51, "0 to 0.3 eV": 0.51, "0 to 1.5 eV": 0.75}, "shares_at_the_fermi_level_percent": {"Zr 4d": 75, "Pt 5d": 8, "P 3p": 3, "the rest": 13}, "states_at_the_fermi_level_per_eV_per_atom_of_its_element": {"Zr 4d": 0.58, "Pt 5d": 0.19, "P 3p": 0.075}}, "ground_state": {"method": "r²SCAN", "program": "our DFT code", "energy_above_hull_meV_per_atom": 83, "magnetic_order": "none"}, "notes_on_the_results": {"notes": ["Within 1.5 eV of the Fermi level the density of states, per eV and atom and averaged over about 0.1 eV, is highest (1.26) at −1.00 eV. It stays above half of that from −1.63 to −0.63 eV, which reaches beyond those 1.5 eV. Within 1.5 eV of the Fermi level it is lowest (0.45) at +0.05 eV."]}, "run_times": {"this_property": ["Our DFT code, r²SCAN single point with density of states (10 atoms, 400 k-points, 2,527-point k-mesh for the density of states): 53 s on 16 vCPUs (Intel Xeon)."]}}